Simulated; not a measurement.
{"formula": "Cr2PdPt5", "space_group": "Pbam", "property": "magnetic ground state among collinear orders", "method": {"name": "r²SCAN", "program": "dft", "known_error": "On metals of V to Ni other than oxides and halides in our tests, it told rightly whether a magnet has a net moment or is an antiferromagnet in 82 of 96, made strong magnets' net moments 14% too large on average, and gave moments to 13 of 22 that have no magnetic order. Its competing phases and elements may have used any of our builds. Put on one zero, their energies agreed within 0.13 meV per atom in nine of ten, but about one magnetic run in fifty ended in another state."}, "notes": ["The moments are spins alone, and a site's is that within a sphere whose radius is about 0.4 of its atom's shortest bond.", "The values with spin–orbit coupling rest on a further run, with no atom moved and the spins started along c. All the others leave it out.", "r²SCAN puts the magnetic metals Cr, Fe and Co too low in energy beside many of their compounds, so one that has been made can seem unstable, most of all where that element is among its competing phases.", "Plain r²SCAN's moments in the antiferromagnetic metals that we tested were about right where the measured ones are large, but 1 to 2 μB too high where those are about 2 μB or less. Plain r²SCAN also gives moments, small or large, to many metals that have no magnetic order."], "caution": "Some of these results are doubtful; see the notes after them.", "values": {"magnetic_order": "antiferromagnetic", "kind_of_order_is_decided_in_this_method": true, "net_moment_μB_per_formula_unit": 0.0, "site_moments_μB": {"Cr": [3.27, -3.27]}, "with_spin_orbit": {"sizes_of_spin_moments_μB": {"Cr": 3.26}}, "without_it_on_the_same_k_points": {"sizes_of_spin_moments_μB": {"Cr": 3.27}}, "list_of_orders": [{"order": "the ground state's order (spins opposed in all of the Cr–Cr pairs at 3.89 Å and none at 5.50 Å)", "energy_meV_per_magnetic_atom": -10.0}, {"order": "parallel spins", "energy_meV_per_magnetic_atom": 0}, {"order": "spins opposed in 1/3 of the Cr–Cr pairs at 3.89 Å and half at 5.50 Å", "energy_meV_per_magnetic_atom": 26}, {"order": "spins opposed in 2/3 of the Cr–Cr pairs at 3.89 Å and half at 5.50 Å", "energy_meV_per_magnetic_atom": 36}]}, "structure": {"cell": {"a": 5.519, "b": 11.041, "c": 3.901}, "sites": [["Cr", "4g", 0.2509, 0.3747, 0], ["Pd", "2b", 0, 0, 0.5], ["Pt", "2d", 0, 0.5, 0.5], ["Pt", "4g", 0.253, 0.1251, 0], ["Pt", "4h", -0.0029, 0.7507, 0.5]], "relaxed_in": "r²SCAN", "starting_structure": "a guess, made by putting other elements into another crystal's structure, and relaxing or resizing it with learned potentials"}, "ground_state": {"method": "r²SCAN", "program": "dft", "energy_above_hull_meV_per_atom": 16}, "notes_on_the_results": {"notes": ["By their coarse meshes of k-points, the list's energies can be several meV off.", "Spins are opposed in all of the Cr–Cr pairs at 3.90 Å and in none at 5.52 Å.", "This is the lowest state found from 13 collinear starts. The list's distances and energies, per Cr, are from rougher runs with fewer k-points, on the structure relaxed from parallel spins. With the two compared states relaxed and with the full k-points, this state lies 11.9 meV per Cr below parallel spins. The list leaves out further states, from +39 up."]}}